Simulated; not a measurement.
{"step": "HfH(NH2)(Cp)* → HfH(Cp)* + NH2*", "abbreviations": {"Cp": "cyclopentadienyl, C5H5"}, "face": "HfN(100)", "about": "Part of a network of reactions for the thermal atomic layer deposition of HfN on itself. The slab was cut from the crystal at rev-vdW-DF2's lattice (a = 4.529 Å), and is 6.9 Å thick, with its lowest 50% of atoms held and Hf and N outermost. In rev-vdW-DF2 it had the lowest surface energy of 6 endings with the film's own formula, of 6 low-index faces that aren't polar, each in its smallest cell. In rev-vdW-DF2's tests of this slab with Cl, CO and an adatom, a finer k-mesh than the energies' moved an energy of adsorption by up to 0.02 eV (1.1%), a wider cell (where the site was the same) by 0.01 eV (0.6%), and more held layers by 0.07 eV (3.0%), where the percentages are of those energies' mean size. Its low work function can bring the program's warning of density in the vacuum, but 7.5 Å more vacuum moved the energies of NH₃, NH₂ and Br by at most 0.001 eV (0.1% of their binding). Vibrations are taken on a rigid slab, so by the reduced mass the stretch of a bond to one of its N, other than H's, can be a quarter or more too low.", "method": "Plane-wave PAW DFT in our DFT code. rev-vdW-DF2 made the structures and vibrations, from starts that learned potentials proposed, and r²SCAN+rVV10, optB88-vdW and RPBE are single points on those structures. optB88-vdW is close kin to rev-vdW-DF2, so their agreement shows little, and RPBE has no dispersion, so it binds large fragments too weakly. A star marks what is adsorbed. Each fragment is alone in its cell on a clean face, where a film that grows is crowded and rough. Energies are electronic, with no zero-point energy unless they say so. The slab is Hf40N40, with its lowest 40 atoms held, in a cell of 1.03 nm² by 25 Å, with a dipole correction. Its k-mesh is 2×2 shifted for structures and 3×3 for energies, which are extrapolated from a Gaussian smearing of 0.2 eV. Each energy had a search for lower electronic states. rev-vdW-DF2's also tested for a magnet, and the other methods have spin only where it found one. Wavenumbers are with the slab held still, so by the reduced mass the stretch of a bond to one of its atoms is too low, by up to about half where that atom is much the lighter. Reactants and products are each at their lowest found, and apart, from runs that aren't among those timed here. Atoms count as bonded within 1.22 times the sum of their covalent radii plus 0.1 Å, and hollows of different stacking aren't told apart.", "search": "The learned potential PET-MAD began 18 scans and 40 guesses with the bonds half made, and refined the lowest, which it also tried at 24 other places. Another learned potential climbed from 32 copies of the lowest tops. DFT tried 4 of the lowest paths, and a lower one may exist. Moves between sites and conformers are taken to be faster than the step. One calculator jumped between all these structures, which is the likely cause of any warning on its trajectory's energy.", "known_errors": ["Against 15 barriers of small molecules on Ru, Rh, Ir and NiAl, derived from measurements (three are those of functionals that match molecular beams, one of them RPBE), the mean absolute error was 0.41 eV (46% of the mean size) in rev-vdW-DF2, 0.50 (55%) in r²SCAN+rVV10, 0.35 (39%) in optB88-vdW and 0.16 (18%) in RPBE. On average rev-vdW-DF2 put the 7 from the gas 0.56 eV (77%) too low, the 5 splittings on the surface 0.29 eV (31%) too low and the 3 recombinations 0.28 eV (22%) too high. In rev-vdW-DF2, 29 differences between them of over 0.2 eV (0.87 on average) were 58% off, and 86% had the right sign. So rev-vdW-DF2 missed our pass mark (0.2 eV and 25%, with differences under 50% off and 85% right in sign). RPBE met it. Trends between faces are barely tested. No measured case had a halogen, a precursor or a large ligand, or was on Mo or a silicide.", "In all 26 whole reactions that were checked against tabulated enthalpies (of metal halides, carbonyls and RuO₄), all four methods put the way from the gaseous precursor to the film too far uphill, by a mean 1.6 to 1.9 eV a molecule (47% to 57% of the mean size). Their spread doesn't show this error, and how it's shared among the steps is unknown.", "A random 162 steps were searched again on PET-MAD alone, about three times as hard and from another seed. In rev-vdW-DF2 its top was over 0.1 eV lower (about 14% of a typical barrier) in 24, and that much higher in 11. Only 10 of the lower ones were converged saddles that lead to the products, and those were at most 0.5 eV lower.", "As a test of the program alone, VASP made r²SCAN+rVV10 single points on the same structures for 1099 steps of smaller fragments without spin. Its barriers differed from our DFT code's by a mean 0.004 eV (0.6% of their mean size), and by at most 0.03."], "outcome": "The top is a saddle that was converged on DFT's forces, with a negative curvature along its mode. DFT relaxations from its two sides gave the structures before and after it. Those could stop at 0.05 eV/Å, so either may be a shelf and no true minimum.", "top_above_the_reactants_eV": {"rev-vdW-DF2": 1.29, "r²SCAN+rVV10": 1.3, "optB88-vdW": 1.25, "RPBE": 1.29, "range": "0.05 eV, 4% of their mean size (0.05 eV without RPBE)"}, "reaction_energy_eV": {"rev-vdW-DF2": 0.96, "r²SCAN+rVV10": 0.9, "optB88-vdW": 0.91, "RPBE": 0.92, "range": "0.06 eV, 7% of their mean size (0.06 eV without RPBE)", "signs": "agree"}, "rates": {"about": "By transition-state theory, at kT/h over the highest in free energy of the top and the two sides, with no tunnelling, diffusion or count of equivalent paths. Where two fragments meet, a constant is per site, and is to be multiplied by both coverages. The adsorbate's atoms vibrate harmonically on a rigid slab, with imaginary modes and those under 50 cm⁻¹ raised to that, which understates the entropy of what is loosely bound.", "°C": [200, 300, 400], "forward": {"rev-vdW-DF2_zero_point_change_to_the_top_eV": -0.04, "rev-vdW-DF2_prefactor_over_the_top_at_300_°C_per_s": "4.2e+12", "log10_rate_constant_per_s": {"rev-vdW-DF2": [-0.7, 1.6, 3.3], "r²SCAN+rVV10": [-0.8, 1.6, 3.2], "optB88-vdW": [-0.3, 2.0, 3.6], "RPBE": [-0.8, 1.6, 3.2], "range": [0.5, 0.4, 0.4], "range_without_RPBE": [0.5, 0.4, 0.4]}}, "backward": {"rev-vdW-DF2_zero_point_change_to_the_top_eV": -0.03, "rev-vdW-DF2_prefactor_over_the_top_at_300_°C_per_s": "8.0e+12", "log10_rate_constant_per_s": {"rev-vdW-DF2": [9.7, 10.3, 10.7], "r²SCAN+rVV10": [8.9, 9.6, 10.2], "optB88-vdW": [9.6, 10.2, 10.7], "RPBE": [9.3, 9.9, 10.4], "range": [0.8, 0.7, 0.5], "range_without_RPBE": [0.8, 0.7, 0.5]}}}, "in_rev-vdW-DF2": {"apart": {"HfH(NH2)(Cp)*": "Hf to 4 Hf and 1 N; H to 1 Hf; N to 1 Hf", "HfH(Cp)*": "Hf to 4 Hf and 1 N; C to 1 Hf; H to 1 Hf", "NH2*": "N to 2 Hf"}, "along_the_path": {"before": {"eV_against_the_top_on_the_structures_mesh": -1.26, "parting_Hf1–N13_Å": 2.2, "bonded": "Hf to 4 Hf and 1 N; H to 1 Hf; N to 1 Hf"}, "top": {"eV_against_the_top_on_the_structures_mesh": 0.0, "parting_Hf1–N13_Å": 3.11, "bonded": "Hf to 4 Hf and 1 N; C to 1 Hf; H to 1 Hf; N to 2 Hf"}, "after": {"eV_against_the_top_on_the_structures_mesh": -0.31, "parting_Hf1–N13_Å": 3.87, "bonded": "Hf to 4 Hf and 1 N; C to 1 Hf; H to 1 Hf; N to 2 Hf"}}, "at_the_top": {"bonds_to_the_slab_Å": {"Hf1–N(s)": [2.14], "Hf1–Hf(s)": [3.06, 3.12, 3.13, 3.16], "C8–Hf(s)": [2.77], "H12–Hf(s)": [2.05], "N13–Hf(s)": [2.23, 2.81]}, "own_bonds_Å": {"Hf1–C2": 2.52, "Hf1–C4": 2.53, "C2–C4": 1.42, "Hf1–C6": 2.48, "C4–C6": 1.42, "Hf1–C8": 2.42, "C6–C8": 1.44, "Hf1–C10": 2.45, "C2–C10": 1.42, "C8–C10": 1.44, "Hf1–H12": 2.0}, "bader_charge_e": -0.7, "bader_charges_e": {"Hf1": 1.32, "C2": -0.15, "C4": -0.15, "C6": -0.16, "C8": -0.3, "C10": -0.17, "N13": -1.27}, "work_function_eV": {"clean": 2.87, "with_it": 3.04}, "d_band_centre_of_the_bonded_atoms_when_clean_eV": 1.44, "largest_move_of_a_slab_atom_Å": 0.19, "wavenumbers_cm-1": "213i 47 70 77 80 96 138 206 244 258 297 406 520 556 578 584 591 669 725 739 757 791 818 850 856 957 979 1031 1045 1055 1086 1225 1304 1316 1346 1396 1399 1483 2945 3119 3128 3138 3150 3340 3434", "structure_Å": "Hf1 0.00 0.00 2.08; C2 1.02 0.10 4.38; H3 0.79 0.94 5.04; C4 0.31 -1.13 4.32; H5 -0.56 -1.39 4.93; C6 0.90 -1.94 3.33; H7 0.62 -2.96 3.08; C8 1.99 -1.20 2.74; H9 2.82 -1.65 2.17; C10 2.05 0.07 3.41; H11 2.79 0.84 3.22; H12 -1.75 0.97 1.98; N13 0.45 3.08 1.95; H14 1.14 3.29 2.69; H15 -0.46 2.97 2.40; Hf(s) 2.00 -0.99 -0.02; Hf(s) -1.07 -2.08 -0.01; Hf(s) 1.01 2.12 0.02; Hf(s) -2.11 1.03 -0.04; N(s) -0.06 0.06 -0.07; Hf(s) -0.02 5.01 -0.03"}}, "run_times": ["a search for a fragment's poses with the learned potential PET-MAD (95 atoms): 1,066 s on 16 vCPUs (Intel Xeon).", "a search for a step's saddles with the learned potential PET-MAD (95 atoms): 811 s on 16 vCPUs (Intel Xeon).", "rev-vdW-DF2 search for a saddle and its ends in our DFT code, with the learned potential PET-MAD choosing the steps, 2 runs (95 atoms): 970 to 1,398 s each on 16 vCPUs (AMD EPYC).", "rev-vdW-DF2 relaxation of a slab in our DFT code (80 atoms): 41 s on 16 vCPUs (AMD EPYC).", "rev-vdW-DF2 single point on a slab in our DFT code, with a search for lower electronic states, 3 runs (80 to 95 atoms): 50 to 641 s each on 16 vCPUs (AMD EPYC, Intel Xeon).", "r²SCAN+rVV10 single point on a slab in our DFT code, with a search for lower electronic states, 2 runs (80 to 95 atoms): 185 to 249 s each on 16 vCPUs (AMD EPYC).", "optB88-vdW single point on a slab in our DFT code, with a search for lower electronic states, 2 runs (80 to 95 atoms): 68 to 87 s each on 16 vCPUs (AMD EPYC).", "RPBE single point on a slab in our DFT code, with a search for lower electronic states, 2 runs (80 to 95 atoms): 60 to 137 s each on 16 vCPUs (AMD EPYC, Intel Xeon).", "searches for saddles and their ends with a learned potential, and not DFT (95 atoms): 25 s on one shared H100.", "rev-vdW-DF2 force constants of an adsorbate by finite differences in our DFT code, 3 runs (95 atoms): 667 to 1,687 s each on 16 vCPUs (AMD EPYC, Intel Xeon)."]}